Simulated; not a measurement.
{"film": "WSi2", "face": "tetragonal WSi₂(112)", "precursor": "WOCl4", "co_reactants": ["SiH3Cl"], "about": "A calculated cycle of thermal atomic layer deposition (ALD), in growth on one face of the film itself, so it says nothing of nucleation on another material. Its values are calculated, and use a measurement only where they say so. The precursor and the process may never have been tried, and volatility wasn't calculated. * marks an adsorbed species, (g) a gas and (s) a solid. Formulas show which atoms are joined, and no multiple bonds.", "caveat": "In rev-vdW-DF2's tests of this slab with Cl, CO and an adatom, a finer k-mesh than the energies' moved an energy of adsorption by up to 0.005 eV (0.3%), a wider cell (where the site was the same) by 0.04 eV (2.4%), and more held layers by 0.09 eV (5.5%), where the percentages are of those energies' mean size. Its outer atoms shift off their symmetric places, in patterns that lie within 0.02 eV a cell of one another. The film is taken to be this form of the crystal, though it may grow in another, or be amorphous.", "series": ["Thermal ALD on tetragonal WSi₂(112) with SiH3Cl, in which the metal's precursor changes", "Thermal ALD on tetragonal WSi₂(112) from WOCl4, in which the co-reactant changes", "Thermal ALD from WOCl4 and SiH3Cl, in which the film or its face changes"], "conditions": "WOCl4 at 10 Pa for 2 s, then SiH3Cl at 100 Pa for 10 s, each followed by 5 s in vacuum.", "method": {"slab": "The slab was cut from the crystal at rev-vdW-DF2's lattice (a = 3.226, c = 7.858 Å), and is 8.4 Å thick, with its lowest 57% of atoms held and Si outermost. In rev-vdW-DF2 it had the lowest surface energy of 19 endings of 9 low-index faces that aren't polar, each in its smallest cell, at chemical potentials midway between those of the film's equilibria with its two neighbouring solids.", "dft": "Plane-wave PAW DFT in our DFT code. Each adsorbed fragment and each step was calculated alone on a slab about 11 to 14 Å wide. Learned potentials proposed poses and paths, and rev-vdW-DF2 gave the structures and the adsorbates' harmonic vibrations. r²SCAN+rVV10, optB88-vdW and RPBE are single points on those. optB88-vdW is close kin to rev-vdW-DF2, so their agreement shows little. RPBE has no dispersion, and can leave a molecule unbound on those structures, which acts as a false barrier to its landing, so its kinetics means little for bulky precursors.", "network": "The steps were listed by rule: the loss of each ligand, the scissions of small fragments, chosen transfers of H and of ligands, and the ways to volatile products. A step outside that list may be faster. A metal complex or silane that any of our cycles doses is taken only in the pose in which it lands, even where a step makes it on the face. Some have a form that is lower by 0.2 to about 2 eV, so such a step can be far too slow.", "rates": "Harmonic transition-state theory, on the adsorbates' own modes less a saddle's lowest, with those under 50 cm⁻¹ raised to that, and ideal gases with their full entropy. There's no tunnelling, and equivalent paths count once. Diffusion and a molecule's landing in its adsorbed state are assumed to have no barrier. An atom joins or leaves a solid, with no barrier, as a bare adatom. On a flat face a lone one usually lies well above the solid, so the last ligand may leave more easily at a real step or island. A metal atom can also do so with one of the face's O, as at a kink, and in a further run with one halogen. Either can give etching, which may or may not be real. Where DFT's layers of a compound film's own elements, or of Al or Zn, gather into islands, atoms also pass straight between those and the solids, which can speed etching as well as growth, though a step's values are a lone adatom's. Other atoms first have to leave theirs.", "simulation": "Our own mean-field rate equations, with 15 sites a nm² and nothing fitted to measurements, ran from the clean face for up to 100 cycles. Residues can go on building up for thousands, so even a growth that isn't marked as still changing may later fall, or stop. By-products never return, one with a metal, Si or B but no C or H leaves no faster than its vapour pressure in that functional allows (where it isn't also a reactant, and the calculated solids and 100 Pa of O2 can make it up; RPBE's is often many powers of ten above the others', and can give false etching), and the face keeps its structure. In a cycle, residues stay on top and block the face, and a solid that their chemical potentials favour is only noted. The precursor was also run by itself, on the steps that all its cycles on this face share, and once more with its metal's carbides, nitrides, oxides and phosphides free to grow and one atomic layer of the film within reach. Any carbon of its own can also become graphite, with no barrier, in a third such run, and in no other. In those three its own O, and its N except on a nitride, are crowded as its other fragments are. No other solid has a surface of its own, so the model can miss the growth of an oxide that ends a real window. The cycles ended sooner only where they repeated exactly, or were very slow to integrate. Any others are marked as still changing if their deposit varied by over 5% plus 0.005 atoms a nm² in the last 30, unless they swing. A swing's mean can depend on the time steps. The metal and each calculated compound of the film's two elements can grow, with no barrier to nucleation or to mixing, though a bare metal atom reaches a compound only through its pure solid, and one atomic layer of the earlier film can react in each cycle, or in the whole of a reactant's run by itself. Many windows rest on that depth. Si or B that nothing takes up stays adsorbed, so its dose limits itself by assumption. Bare foreign adatoms that are under 1e-20 a site name no solid, unless the face also holds islands of them, or bare carbon chains.", "crowding": "A fragment's binding weakens as in DFT's layers of it, or of one with the same two or more atoms other than H, and steeply beyond the densest, which a small cell can make too sharp for a large ligand. Any other, and NH3, is raised by the layer's spreading pressure times its van der Waals footprint, and if it's volatile by at most its binding. Any attraction in DFT's layers is left out, unless single atoms gather into islands. A gas with a calculated vapour pressure counts as volatile above 1e-4 Pa, a sharp switch that can itself start or stop the growth. Only this cycle's own layers lend their curves, so another cycle on this face may crowd the same fragment differently. A molecule that may lie on top of the layer takes almost no room, so one that evaporates slowly can pile up past a layer. A metal complex's saddle is raised as its reactants are, and any other by the mean of its two sides. There are no hydrogen bonds between unlike species, so NH3 and H2O are hindered too much. In 5678 of our rev-vdW-DF2 calculations of a fragment or a saddle in a layer of another, made after this rule was chosen, the mean rise was 0.52 eV, and 0.80 eV by this rule, whose mean error was 0.50 eV (77% of the rises' mean size). 40% of those layers were of O, CO, Cl or F, and 75% on pure metals. A full layer can jam, since a step's products need their whole size in it, which can give a false lack of growth. Growth can be very sensitive to those sizes: making one residue 7% smaller cut one cycle's a hundredfold, and giving fragments that differ only in H their own sizes, in place of one, moved some onsets by over 200 K, in several functionals alike. The model also assumes that H crowds only H, that bare metal atoms crowd only each other, that a co-reactant's own O, N, halogen, Si, B, Al or Zn species crowd only each other (but for O beside a halide or oxide precursor), and that all the rest crowd each other. In DFT's layers those groups do crowd each other. The assumption stands in for a real layer's defects and for reactions on top of it, so the groups' amounts can add up to more than a real face holds. One further run has a single group."}, "checks_against_measurements": ["This model missed our pass mark against published processes (70% of each outcome right, and temperatures within 50 K, better than guessing their median and 75% in order). So did an earlier version, whose cases guided its changes. It ran at its own doses, on flat faces, and is fitted to no case, but wasn't built blind to any. Growth counted, self-limited or not, at any temperature that the paper tried, unless one foreign solid stayed favoured. The figures are rev-vdW-DF2's. Its new cases are too few for a pass. Of 6 processes that grew the metal, it grew it in 3, but all of those are just old cases with one more dose. In 6 that grew an oxide or a nitride, it grew no metal, but nothing else either. For 7 precursors, its temperatures of decomposition were a mean 219 K from the published ones (42% of the absolute temperature; +162 K with its sign), or 120 K (23%; +40 K) if their carbon can become graphite, against 85 K for guessing their median. Many of the published ones are only upper bounds, and one is disputed. On the old cases, which are no test of the changes, it grew the metal in 19 of the 24 that did (RPBE in 4, and rev-vdW-DF2 in 2 if every adsorbate crowds every other), and wrongly in 3 of the 11 that didn't. It was off by 78 K (16%; +58 K) in 18 lowest reported temperatures of growth, against 47 K for guessing, and by 267 K (50%; +255 K) in 8 of decomposition, or 126 K (24%; +37 K) with graphite, against 86 K. Temperatures outside 50 to 650 °C count as those ends, and without graphite 9 of the 15 precursors didn't decompose below 650 °C. Most of the processes that grew the metal burn the ligands of Ru, Rh or Ir, and none confirms the model's growth from a chloride, or of a silicide or an aluminide.", "Against the tabulated enthalpies of 26 whole reactions of 12 precursors (halides, carbonyls and RuO₄), for each molecule of precursor, the mean absolute error was 1.57 eV (47% of the mean size) in rev-vdW-DF2, 1.59 (47%) in r²SCAN+rVV10, 1.94 (57%) in optB88-vdW and 1.76 (52%) in RPBE. Every one was too far uphill in every method, so the methods' spread doesn't show this error. VASP repeated three of them in all but RPBE, and was a further 0.05 to 0.36 eV uphill (2% to 13% of the error). In rev-vdW-DF2, 93 differences between them of over 0.3 eV (5.1 on average) were 15% off, and 95% had the right sign. So rev-vdW-DF2 missed our pass mark (0.5 eV and 15%). For 3 that burn two precursors' ligands, the mean absolute error was 5.53 eV (8.9% of the mean size) in rev-vdW-DF2, 4.46 (7.1%) in r²SCAN+rVV10, 5.67 (9.1%) in optB88-vdW and 4.88 (7.8%) in RPBE. So rev-vdW-DF2 missed our pass mark (the same).", "Against 15 barriers of small molecules on Ru, Rh, Ir and NiAl, derived from measurements (three are those of functionals that match molecular beams, one of them RPBE), the mean absolute error was 0.41 eV (46% of the mean size) in rev-vdW-DF2, 0.50 (55%) in r²SCAN+rVV10, 0.35 (39%) in optB88-vdW and 0.16 (18%) in RPBE. On average rev-vdW-DF2 put the 7 from the gas 0.56 eV (77%) too low, the 5 splittings on the surface 0.29 eV (31%) too low and the 3 recombinations 0.28 eV (22%) too high. In rev-vdW-DF2, 29 differences between them of over 0.2 eV (0.87 on average) were 58% off, and 86% had the right sign. So rev-vdW-DF2 missed our pass mark (0.2 eV and 25%, with differences under 50% off and 85% right in sign). RPBE met it. Trends between faces are barely tested. No measured case had a halogen, a precursor or a large ligand, or was on Mo or a silicide.", "Against 9 binding energies of H, O and small molecules on Ru, Rh and Ir, derived from measurements, the mean absolute error was 0.33 eV (29% of the mean size) in rev-vdW-DF2, 0.49 (43%) in r²SCAN+rVV10, 0.33 (29%) in optB88-vdW and 0.29 (25%) in RPBE. In rev-vdW-DF2, all of them were too strong. RPBE's error is mostly that of NH₃ and two alkanes, which it binds too weakly or not at all. In rev-vdW-DF2, 7 differences between them of over 0.2 eV (0.61 on average) were 25% off, and 100% had the right sign. So rev-vdW-DF2 missed our pass mark (0.2 eV and 25%, with differences under 50% off and 85% right in sign). Trends between faces are barely tested. No measured case had a halogen, a precursor or a large ligand, or was on Mo or a compound."], "this_network": {"fragments": 47, "steps": {"with a saddle": 64, "with no saddle on their lowest proposed path": 4, "with an estimated top": 3, "dropped, since a fragment of theirs falls apart by itself": 2}, "layers": 9}, "how_steps_are_given": "Each functional's list is the reaction energy and the barrier (electronic, in eV), and log10 of the rate constant per second at 200, 300 and 400 °C. All are for the bare face, and count from reactants that lie apart, so crowding changes them. A rate is the constant times each reactant's coverage, and a landing's is for one site at its dose's pressure. The bonds and the prefactor are rev-vdW-DF2's, and the prefactor goes with the electronic barrier at 300 °C. The lists of fastest steps rank only scissions, chosen transfers and desorption, and not additions or most other reverse steps, which may be faster.", "cycle": {"simulation": "rev-vdW-DF2's at 575 °C", "outcome": "self-limited growth, with solid SiO2 favoured", "its mean cycle's balance for each W atom, to two figures, without traces but with side reactions, which an endless supply of gas can make huge": "1.4 WOCl4(g) + 9.6 SiH3Cl(g) → WSi2(s) + 0.43 WOCl3(g) + 6.6 SiCl2(g) + SiO(g) + 14 H2(g) + 0.82 HCl(g)", "route": "One closed route along that cycle's net flows, for one unit of WSi2. Others run beside it, so its net reaction needn't be the balance.", "net": {"reaction": "WOCl4(g) + 10 SiH3Cl(g) → WSi2(s) + 7 SiCl2(g) + SiO(g) + 15 H2(g)", "electronic energy, and free energy at 200, 300 and 400 °C with each gas at 1 bar, in eV": {"rev-vdW-DF2": [7.45, -0.46, -1.92, -3.4], "r²SCAN+rVV10": [10.11, 2.2, 0.74, -0.74], "optB88-vdW": [8.11, 0.2, -1.26, -2.74], "RPBE": [7.9, -0.01, -1.48, -2.96]}, "agreement": "The functionals disagree on the sign at 300 °C, where they differ by up to 2.66 eV, or 197% of its mean size.", "by_other_methods": {"about": "Enthalpy at 298 K, partly from measurement. The gases and the solid's free atoms are in each method, in Gaussians, with rev-vdW-DF2's vibrations. The atoms condense by their elements' measured enthalpies of sublimation (CRC Handbook, 2000), and a compound forms from its elements in rev-vdW-DF2. It has no spin–orbit coupling, whose lowering of a heavy atom would put deposition further downhill. No rate or simulation uses it. Against the tabulated enthalpies of 12 reductions of gaseous halides and oxides by H₂, the mean absolute error was 0.46 eV (20% of the mean size) in ωB97M-V, 0.55 (23%) in ωB97M(2) and 0.35 (15%) in CCSD(T). So ωB97M-V missed our pass mark (0.5 eV and 15%). On the 26 reactions by which the slabs' methods were checked, the mean absolute error was 0.72 eV (21% of the mean size) in ωB97M-V, 0.85 (25%) in ωB97M(2) and 0.32 (9.4%) in CCSD(T). On the 3 that burn ligands, the mean absolute error was 1.68 eV (2.7% of the mean size) in ωB97M-V, 1.68 (2.7%) in ωB97M(2) and 0.32 (2.1%) in CCSD(T) (on the 1 that gave a value). No scored case had Rh or Ir.", "enthalpy_at_25_°C_eV": {"CCSD(T)": 7.61, "ωB97M-V": 6.73, "ωB97M(2)": 8.09}}}, "doses": [{"dose": "WOCl4", "sum": "WOCl4(g) + 4 Si* → WSi2(s) + 2 SiCl2(g) + O*", "steps": [{"step": "WOCl4(g) → WOCl4*", "rev-vdW-DF2": [-2.32, 0.0, 3.6, 3.6, 3.6], "r²SCAN+rVV10": [-2.55, 0.0, 3.6, 3.6, 3.6], "optB88-vdW": [-2.41, 0.0, 3.6, 3.6, 3.6], "RPBE": [-0.83, 0.0, 3.6, 3.6, 3.6]}, {"step": "WOCl4* → WOCl3* + Cl*", "rev-vdW-DF2": [-1.2, 0.36, 8.6, 9.3, 9.8], "r²SCAN+rVV10": [-1.39, 0.26, 9.7, 10.2, 10.5], "optB88-vdW": [-1.09, 0.34, 8.8, 9.4, 9.9], "RPBE": [0.36, 8.7, 9.3, 9.8], "bonds_at_the_saddle": "W–Cl 3.79 Å", "log10_prefactor": 12.5}, {"step": "WOCl3* → WOCl2* + Cl*", "rev-vdW-DF2": [-0.8, 0.05, 12.4, 12.5, 12.5], "r²SCAN+rVV10": [-1.02, 0.0, 13.0, 13.1, 13.1], "optB88-vdW": [-0.74, 0.1, 11.9, 12.0, 12.2], "RPBE": [-1.02, 0.05, 12.4, 12.5, 12.6], "bonds_at_the_saddle": "W–Cl 2.89 Å", "log10_prefactor": 13.0}, {"step": "WOCl2* → WOCl* + Cl*", "rev-vdW-DF2": [-1.01, 0.1, 11.6, 11.8, 12.0], "r²SCAN+rVV10": [-1.03, 0.1, 11.6, 11.8, 12.0], "optB88-vdW": [-1.03, 0.07, 12.0, 12.1, 12.2], "RPBE": [-1.34, 0.02, 12.5, 12.6, 12.6], "bonds_at_the_saddle": "W–Cl 3.07 Å", "log10_prefactor": 12.7}, {"step": "WOCl* → WO* + Cl*", "rev-vdW-DF2": [0.09, 0.54, 6.5, 7.5, 8.2], "r²SCAN+rVV10": [0.19, 0.59, 6.0, 7.1, 7.9], "optB88-vdW": [0.1, 0.56, 6.4, 7.4, 8.1], "RPBE": [-0.16, 0.54, 6.6, 7.6, 8.3], "bonds_at_the_saddle": "W–Cl 3.04 Å", "log10_prefactor": 12.3}, {"step": "WO* → W(s) + O*, as at a kink, with no saddle by assumption", "reaction_energy_eV": {"rev-vdW-DF2": -0.54, "r²SCAN+rVV10": -0.7, "optB88-vdW": -0.56, "RPBE": -0.1}}, {"step": "Cl* + Si* → SiCl*", "times": "2", "rev-vdW-DF2": [0.58, 0.9, 2.6, 4.3, 5.5], "r²SCAN+rVV10": [0.56, 0.95, 2.1, 3.9, 5.1], "optB88-vdW": [0.51, 0.86, 3.1, 4.7, 5.8], "RPBE": [0.59, 0.98, 1.8, 3.6, 4.9], "bonds_at_the_saddle": "Si–Cl 2.27 Å", "log10_prefactor": 12.2}, {"step": "SiCl* + Cl* → SiCl2*", "times": "2", "rev-vdW-DF2": [0.26, 0.55, 6.5, 7.6, 8.3], "r²SCAN+rVV10": [0.29, 0.65, 5.5, 6.7, 7.5], "optB88-vdW": [0.25, 0.57, 6.3, 7.4, 8.1], "RPBE": [0.37, 0.7, 5.0, 6.3, 7.2], "bonds_at_the_saddle": "Cl–Si 2.30 Å", "log10_prefactor": 12.4}, {"step": "SiCl2* → SiCl2(g)", "times": "2", "rev-vdW-DF2": [2.21, 2.21, -5.4, -1.5, 1.2], "r²SCAN+rVV10": [2.61, 2.61, -9.7, -5.1, -1.8], "optB88-vdW": [2.17, 2.17, -5.0, -1.2, 1.4], "RPBE": [1.48, 1.48, 2.4, 4.9, 6.7], "log10_prefactor": 17.9}, {"step": "1/2 W(s) + Si* → 1/2 WSi2(s)", "times": "2", "reaction_energy_eV": {"rev-vdW-DF2": -0.52, "r²SCAN+rVV10": -0.62, "optB88-vdW": -0.48, "RPBE": -0.51}}]}, {"dose": "SiH3Cl", "sum": "10 SiH3Cl(g) + O* → 5 SiCl2(g) + SiO(g) + 15 H2(g) + 4 Si*", "steps": [{"step": "SiH3Cl(g) → SiH3Cl*", "times": "10", "rev-vdW-DF2": [-0.34, 0.0, 5.0, 5.0, 4.9], "r²SCAN+rVV10": [-0.35, 0.0, 5.0, 5.0, 4.9], "optB88-vdW": [-0.39, 0.0, 5.0, 5.0, 4.9], "RPBE": [0.14, 0.14, 1.0, 1.5, 1.9]}, {"step": "SiH3Cl* → SiH2Cl* + H*", "times": "10", "rev-vdW-DF2": [-1.18, 0.29, 9.0, 9.4, 9.6], "r²SCAN+rVV10": [-1.35, 0.32, 8.6, 9.1, 9.4], "optB88-vdW": [-1.16, 0.38, 8.1, 8.6, 9.0], "RPBE": [-1.19, 0.31, 8.8, 9.2, 9.5], "bonds_at_the_saddle": "Si–H 1.56 Å", "log10_prefactor": 11.9}, {"step": "SiH2Cl* → SiHCl* + H*", "times": "10", "rev-vdW-DF2": [-0.41, 0.5, 7.1, 7.9, 8.5], "r²SCAN+rVV10": [-0.52, 0.57, 6.4, 7.3, 8.0], "optB88-vdW": [-0.33, 0.57, 6.4, 7.4, 8.0], "RPBE": [-0.25, 0.59, 6.1, 7.1, 7.8], "bonds_at_the_saddle": "Si–H 1.62 Å", "log10_prefactor": 12.3}, {"step": "SiHCl* → SiCl* + H*", "times": "10", "rev-vdW-DF2": [-0.16, 0.59, 6.9, 7.9, 8.6], "r²SCAN+rVV10": [-0.2, 0.67, 6.1, 7.2, 8.1], "optB88-vdW": [-0.15, 0.64, 6.4, 7.5, 8.3], "RPBE": [-0.23, 0.61, 6.7, 7.8, 8.5], "bonds_at_the_saddle": "Si–H 2.00 Å", "log10_prefactor": 13.1}, {"step": "SiCl* → Cl* + Si*", "times": "5", "rev-vdW-DF2": [-0.58, 0.32, 9.2, 9.8, 10.2], "r²SCAN+rVV10": [-0.56, 0.39, 8.5, 9.2, 9.7], "optB88-vdW": [-0.51, 0.35, 9.0, 9.6, 10.0], "RPBE": [-0.59, 0.38, 8.6, 9.3, 9.8], "bonds_at_the_saddle": "Si–Cl 2.27 Å", "log10_prefactor": 12.6}, {"step": "SiCl* + Cl* → SiCl2*", "times": "5", "values": "as above"}, {"step": "SiCl2* → SiCl2(g)", "times": "5", "values": "as above"}, {"step": "Si* + O* → SiO*", "rev-vdW-DF2": [-0.03, 0.36, 9.0, 9.6, 10.1], "r²SCAN+rVV10": [0.07, 0.41, 8.4, 9.2, 9.7], "optB88-vdW": [-0.04, 0.38, 8.8, 9.5, 10.0], "RPBE": [-0.12, 0.35, 9.1, 9.7, 10.2], "bonds_at_the_saddle": "O–Si 2.49 Å", "log10_prefactor": 12.8}, {"step": "SiO* → SiO(g)", "rev-vdW-DF2": [2.45, 2.45, -9.0, -4.6, -1.5], "r²SCAN+rVV10": [2.81, 2.81, -12.9, -7.8, -4.3], "optB88-vdW": [2.32, 2.32, -7.6, -3.5, -0.6], "RPBE": [1.97, 1.97, -3.9, -0.4, 2.0], "log10_prefactor": 16.9}, {"step": "2 H* → H2*", "times": "15", "rev-vdW-DF2": [1.08, 1.73, -4.5, -1.4, 0.8], "r²SCAN+rVV10": [1.31, 1.92, -6.5, -3.0, -0.6], "optB88-vdW": [1.08, 1.8, -5.2, -2.0, 0.3], "RPBE": [1.06, 1.8, -5.1, -1.9, 0.3], "bonds_at_the_saddle": "H–H 0.95 Å", "log10_prefactor": 13.8}, {"step": "H2* → H2(g)", "times": "15", "rev-vdW-DF2": [0.06, 0.06, 11.3, 11.2, 11.2], "r²SCAN+rVV10": [0.06, 0.06, 11.4, 11.3, 11.2], "optB88-vdW": [0.08, 0.08, 11.1, 11.1, 11.1], "RPBE": [-0.02, 0.0, 12.2, 12.0, 11.8], "log10_prefactor": 11.8}]}]}, "competing_reactions": {"fastest_steps_of_each_reactant_and_ligand": {"WOCl4*": [{"step": "WOCl4* → WOCl3* + Cl*", "values": "as above"}, {"step": "WOCl4* + Si* → WOCl3* + SiCl*", "rev-vdW-DF2": [-0.62, 0.46, 7.1, 8.0, 8.6], "r²SCAN+rVV10": [-0.84, 0.48, 7.0, 7.9, 8.5], "optB88-vdW": [-0.58, 0.56, 6.1, 7.1, 7.9], "RPBE": [-0.45, 0.6, 5.7, 6.8, 7.6], "bonds_at_the_saddle": "W–Cl 2.50 Å, Cl–Si 2.37 Å", "log10_prefactor": 12.1}, {"step": "WOCl4* → WCl2* + 2 Cl* + O*", "note": "No minimum was found for WCl4*, whose pieces stand for it.", "rev-vdW-DF2": [-2.58, 1.7, 3.6, 5.0], "r²SCAN+rVV10": [-3.05, 0.97, 2.5, 4.3, 5.6], "optB88-vdW": [-2.43, 1.13, 0.8, 2.9, 4.3], "RPBE": [-2.8, 1.24, -0.3, 1.9, 3.6], "bonds_at_the_saddle": "W–O 2.21 Å", "log10_prefactor": 12.8}, {"step": "WOCl4* → WOCl4(g)", "rev-vdW-DF2": [2.32, 2.32, -6.5, -2.4, 0.5], "r²SCAN+rVV10": [2.55, 2.55, -9.0, -4.4, -1.3], "optB88-vdW": [2.41, 2.41, -7.5, -3.2, -0.2], "RPBE": [0.83, 0.83, 9.4, 10.8, 11.7], "log10_prefactor": 18.0}], "SiH3Cl*": [{"step": "SiH3Cl* → SiH3Cl(g)", "rev-vdW-DF2": [0.34, 0.34, 11.9, 12.3, 12.6], "r²SCAN+rVV10": [0.35, 0.35, 11.8, 12.2, 12.5], "optB88-vdW": [0.39, 0.39, 11.3, 11.8, 12.1], "RPBE": [-0.14, 0.0, 13.0, 13.1, 13.1], "log10_prefactor": 15.2}, {"step": "SiH3Cl* → SiH2Cl* + H*", "values": "as above"}, {"step": "SiH3Cl* → SiH3* + Cl*", "rev-vdW-DF2": [-1.28, 0.27, 8.7, 9.1, 9.4], "r²SCAN+rVV10": [-1.43, 0.32, 8.1, 8.7, 9.0], "optB88-vdW": [-1.26, 0.34, 7.9, 8.5, 8.9], "RPBE": [-1.3, 0.45, 6.7, 7.5, 8.0], "bonds_at_the_saddle": "Si–Cl 2.26 Å", "log10_prefactor": 11.5}]}, "the_precursor_alone": {"about": "One dose and purge of the precursor on the clean face at 400 °C, in rev-vdW-DF2's simulation.", "gases_given_off_less_taken_up_per_nm2": {"WOCl4(g)": -18, "WOCl3(g)": 13, "SiCl2(g)": 6.7, "SiCl4(g)": 3.3, "WCl4(g)": 0.6, "WO2Cl2(g)": 0.48}, "left_on_each_nm2": {"O*": 4.2, "Cl*": 3.6}, "doubt": "For its gases to leave at 400 °C, the model's crowding has to weaken their binding: WCl4's by at least 2.9 eV. On a real face they may stay, or react in another way.", "one_of_its_routes": "WOCl4(g) → WOCl3(g) + Cl*", "steps": [{"step": "WOCl4(g) → WOCl4*", "values": "as above"}, {"step": "WOCl4* → WOCl3* + Cl*", "values": "as above"}, {"step": "WOCl3* → WOCl3(g)", "rev-vdW-DF2": [3.08, 3.08, -12.4, -6.8, -3.0], "r²SCAN+rVV10": [3.3, 3.3, -14.7, -8.8, -4.6], "optB88-vdW": [3.04, 3.04, -11.9, -6.5, -2.7], "RPBE": [1.39, 1.39, 5.7, 8.1, 9.7], "log10_prefactor": 20.3}]}, "by_thermodynamics": {"about": "Each reactant's most favourable overall reaction by itself or with the film, whatever its rate, among the calculated solids and this network's gases, by rev-vdW-DF2's free energy at 300 °C.", "WOCl4": {"reaction": "3/4 WSi2(s) + WOCl4(g) → 1/2 SiO2(s) + 7/4 W(s) + SiCl4(g)", "electronic energy, and free energy at 200, 300 and 400 °C with each gas at 1 bar, in eV": {"rev-vdW-DF2": [-2.84, -2.66, -2.63, -2.59], "r²SCAN+rVV10": [-3.29, -3.11, -3.08, -3.04], "optB88-vdW": [-3.0, -2.83, -2.79, -2.76], "RPBE": [-2.39, -2.21, -2.18, -2.15]}, "agreement": "The functionals agree on the sign at 300 °C, where they differ by up to 0.90 eV, or 34% of its mean size."}, "SiH3Cl": {"reaction": "SiH3Cl(g) → 3/4 Si(s) + 1/4 SiCl4(g) + 3/2 H2(g)", "electronic energy, and free energy at 200, 300 and 400 °C with each gas at 1 bar, in eV": {"rev-vdW-DF2": [-0.21, -0.53, -0.59, -0.65], "r²SCAN+rVV10": [-0.18, -0.5, -0.56, -0.62], "optB88-vdW": [-0.17, -0.5, -0.56, -0.62], "RPBE": [-0.01, -0.33, -0.39, -0.45]}, "agreement": "The functionals agree on the sign at 300 °C, where they differ by up to 0.20 eV, or 38% of its mean size."}}, "decomposition_in_the_gas": {"method": "Single points in Gaussian bases in our DFT code, on PBE0-D3(BJ) structures, for the single steps that a search with the learned potential OrbMol-v2 found likeliest. Saddles have transition-state theory's rates, and bonds that break without one a ceiling, from rejoining at every collision. The rates are for 10 Pa of the vapour in 100 Pa of N2, and are forward ones alone, so less is lost where the products rejoin. Surfaces, chains and routes of several steps aren't counted, and can be far faster. Against 5 measured rates of silanes' and aluminium alkyls' eliminations at high pressure, the rates were off by a mean factor of 18.1 in ωB97M-V, 19.8 in PBE0-D3(BJ) and 86.0 in r²SCAN-D4. As free-energy barriers, in ωB97M-V, 8 differences between them of over 0.2 eV (0.68 on average) were 29% off, and 100% had the right sign. So ωB97M-V missed our pass mark (tenfold, with differences under 50% off and 85% right in sign). No transition metal's rate was checked, nor the slowing at low pressure. These rates aren't in the simulation.", "WOCl4": {"fastest_at_400_°C": "WOCl4 → WOCl3 + Cl", "log10 of a ceiling on the calculated channels' forward rate per second at 200, 300 and 400 °C": {"ωB97M-V": [-11.9, -7.3, -4.2], "PBE0-D3(BJ)": [-13.7, -8.6, -5.3], "r²SCAN-D4": [-15.8, -10.2, -6.5], "ωB97M(2)": [-13.5, -8.5, -5.1], "CCSD(T)": [-12.6, -7.8, -4.6]}}, "SiH3Cl": {"fastest_at_400_°C": "SiH3Cl → SiHCl + H2", "log10 of the calculated channels' forward rate per second at 200, 300 and 400 °C": {"ωB97M-V": [-16.1, -11.2, -7.7], "PBE0-D3(BJ)": [-14.9, -10.2, -6.9], "r²SCAN-D4": [-14.4, -9.8, -6.6], "ωB97M(2)": [-17.2, -12.1, -8.5], "CCSD(T)": [-16.5, -11.5, -8.0]}}}}, "simulated_growth": {"about": "Simulated every 25 °C. Growth is the metal's atoms a nm² in the last cycle, and counts from 0.15. It's unlimited, as in chemical vapour deposition, if it's over 30 or if a dose of the precursor by itself still deposits over a quarter as much after 200 to 1,900 s of it, on the shared steps, which lack any traps or routes that this cycle's add. That deposit may then still be changing, by tenfold or more. What one reactant deposits otherwise is named at about that share, and etching is a net loss of the metal. Such rates assume an endless supply of gas. Self-limited growth needn't be saturated, since the cycle may clear the residues that stop a reactant by itself. A window is where growth is self-limited, the metal's share of the deposit is within 9 at.% of the film's, the precursor doesn't go on depositing with its residues, and no foreign solid is named. One is named only if it's favoured at the end of every dose (in unlimited growth, of the precursor's), among the elements and the incomplete set of compounds, nearly all binary, that were calculated. The face also has to hold over one atom a nm² of each of its foreign elements, even if only in whole ligands, so a solid may be favoured within a window too. Of several, the one that gains most for each of its atoms is named, though another may be more stable. Where the cycles swing, and no solid passes that test in all of them, one that passes it in over half of them is named. All four functionals put every checked deposition from a halide, a carbonyl or RuO4 too far uphill, by about half of its enthalpy's mean size, so a lack of growth, or etching, may be false even where they agree.", "doubt": "SiO or WOCl3 leaves as fast as its vapour pressure in the model allows at 550 to 625 °C in rev-vdW-DF2; 150 to 175 and 550 to 650 °C in optB88-vdW; 425 to 475 °C in RPBE. That rate is an upper bound, and the pressure can be several powers of ten off, so any etching, onset or end of growth there is unsure. Near or below the simulated amounts of O* and Si*, DFT's layers rebuild the face or react, so their saturation is unsure, and a real face may go on reacting.", "rev-vdW-DF2": {"outcomes": {"50 to 550 °C": "no growth of WSi2, with solid SiO2 favoured", "575 to 600 °C": "self-limited growth, with solid SiO2 favoured", "625 °C": "self-limited growth; a dose converts or removes nearly all of the main solid within reach, so the amounts may depend on that assumed depth", "650 °C": "etching; a dose converts or removes nearly all of the main solid within reach, so the amounts may depend on that assumed depth"}, "°C": [100, 150, 200, 250, 300, 350, 400], "W in a cycle": [0, 0.057, 0, 0, 0, 0, 0], "Si in a cycle": [0, -0.059, 0, 0, 0, 0, 0.0064], "W from the precursor alone": [0.0052, 0, 0, 0, "etches all within reach", "etches all within reach", "etches all within reach"], "still_changing_in_the_last_cycle": "175 to 200 °C", "earlier_cycles_that_did_grow_where_the_last_doesn't,_if_ten_or_more": {"175 °C": 28, "200 °C": 35, "225 °C": 17}, "where_the_layer_swings_from_cycle_to_cycle_so_that_the_last_ones'_mean_is_given": "575 to 600 °C", "at_400_°C_where_the_cycles_give_no_growth": {"left_on_each_nm2": {"Si*": 17, "O*": 14, "H*": 0.096}, "most_limiting_step": "The face is still slowly filling with O, of which the doses remove less than they bring."}}, "r²SCAN+rVV10": {"outcomes": {"50 to 650 °C": "no growth of WSi2, with solid SiO2 favoured"}, "°C": [100, 150, 200, 250, 300, 350, 400], "W in a cycle": [0, 0, 0, 0.049, 0, 0, 0], "Si in a cycle": [0, 0, 0.017, 0.098, 0, 0, 0], "W from the precursor alone": [0, 0, 0, 0, 0, 0, -0.3], "still_changing_in_the_last_cycle": "250 to 275 °C", "earlier_cycles_that_did_grow_where_the_last_doesn't,_if_ten_or_more": {"300 °C": 17, "325 °C": 10}, "at_400_°C_where_the_cycles_give_no_growth": {"left_on_each_nm2": {"O*": 16, "Si*": 12, "SiO*": 1.7}}}, "optB88-vdW": {"outcomes": {"50 to 550 °C": "no growth of WSi2, with solid SiO2 favoured", "575 to 600 °C": "self-limited growth, with solid SiO2 favoured", "625 to 650 °C": "etching; a dose converts or removes nearly all of the main solid within reach, so the amounts may depend on that assumed depth"}, "°C": [100, 150, 200, 250, 300, 350, 400], "W in a cycle": [0, 0.0078, 0, 0, 0, 0, 0], "Si in a cycle": [0, 0, 0.23, 0, 0, 0, 0], "W from the precursor alone": [0, 0.013, 0, 0, 0, "etches all within reach", "etches all within reach"], "still_changing_in_the_last_cycle": "150 °C", "earlier_cycles_that_did_grow_where_the_last_doesn't,_if_ten_or_more": {"175 °C": 25, "225 °C": 23, "250 °C": 13}, "where_the_layer_swings_from_cycle_to_cycle_so_that_the_last_ones'_mean_is_given": "575 to 600 °C", "at_400_°C_where_the_cycles_give_no_growth": {"left_on_each_nm2": {"Si*": 16, "O*": 14, "H*": 0.23}, "most_limiting_step": "The face is still slowly filling with O, of which the doses remove less than they bring."}}, "RPBE": {"outcomes": {"50 to 400 °C": "no growth of WSi2, with solid SiO2 favoured", "425 °C": "self-limited growth, with solid SiO2 favoured", "450 °C": "self-limited growth, off the film's composition, with solid SiO2 favoured", "475 to 525 °C": "self-limited growth, off the film's composition", "550 to 600 °C": "self-limited growth, off the film's composition; a dose converts or removes nearly all of the main solid within reach, so the amounts may depend on that assumed depth", "625 to 650 °C": "self-limited growth; a dose converts or removes nearly all of the main solid within reach, so the amounts may depend on that assumed depth"}, "°C": [100, 150, 200, 250, 300, 350, 400], "W in a cycle": [0, 0, 0, 0, 0.026, 0.085, 0.043], "Si in a cycle": [0, 0, 0, 0.011, 0.059, 0.17, 0.085], "W from the precursor alone": [0, 0, 0, 0, 0.019, 0, -0.0064], "still_changing_in_the_last_cycle": "350 to 400 °C", "earlier_cycles_that_did_grow_where_the_last_doesn't,_if_ten_or_more": {"375 °C": 24, "400 °C": 51}, "at_400_°C_where_the_cycles_give_no_growth": {"left_on_each_nm2": {"O*": 12, "Si*": 4.8, "H*": 0.35, "SiO*": 0.24}, "most_limiting_step": "SiO* → SiO(g), in the dose and purge of SiH3Cl. Its barrier on the bare face is 1.97 eV. Made ten times faster both ways, it raises the growth a few cycles later from 0.043 to 0.17, the most of 13 tried that pile up no residue. Over the last 20 of 200 more cycles the mean growth is 0.3 with that haste, and 0.043 without. The gas's vapour pressure may be what limits it."}}, "rev-vdW-DF2, if every adsorbate crowds every other": {"50 to 275 °C": "no growth of WSi2, with solid SiO2 favoured", "300 °C": "etching, with solid SiO2 favoured", "325 to 400 °C": "etching", "425 °C": "etching; a dose converts or removes nearly all of the main solid within reach, so the amounts may depend on that assumed depth", "450 °C": "no growth of WSi2; a dose converts or removes nearly all of the main solid within reach, so the amounts may depend on that assumed depth", "475 °C": "self-limited growth, off the film's composition; a dose converts or removes nearly all of the main solid within reach, so the amounts may depend on that assumed depth", "500 °C": "no growth of WSi2, with solid SiO2 favoured", "525 °C": "self-limited growth; a dose converts or removes nearly all of the main solid within reach, so the amounts may depend on that assumed depth", "550 to 650 °C": "etching; a dose converts or removes nearly all of the main solid within reach, so the amounts may depend on that assumed depth"}, "rev-vdW-DF2, if a metal atom can join or leave the film with one halogen, as at a kink": {"50 to 550 °C": "no growth of WSi2, with solid SiO2 favoured", "575 to 600 °C": "self-limited growth, with solid SiO2 favoured", "625 °C": "self-limited growth; a dose converts or removes nearly all of the main solid within reach, so the amounts may depend on that assumed depth", "650 °C": "etching; a dose converts or removes nearly all of the main solid within reach, so the amounts may depend on that assumed depth"}}, "one_simulated_cycle": {"about": "The mean of the last 42 of the 100 cycles, which swing, of rev-vdW-DF2's simulation at 575 °C, on each nm². Only the largest amounts are given.", "doses": [{"dose": "WOCl4", "gases_given_off_less_taken_up": {"SiCl2(g)": 1.1, "WOCl4(g)": -0.68, "WOCl3(g)": 0.2, "SiO(g)": 0.15}, "left_after_its_purge": {"Si*": 14, "O*": 14, "SiO*": 0.38}, "change_in_solids": {"WSi2(s)": 0.47}}, {"dose": "SiH3Cl", "gases_given_off_less_taken_up": {"H2(g)": 6.7, "SiH3Cl(g)": -4.6, "SiCl2(g)": 2.1, "HCl(g)": 0.39, "SiO(g)": 0.32}, "left_after_its_purge": {"Si*": 17, "O*": 14}, "change_in_solids": {}}]}, "simulated_window_up_to_400_°C": {"rev-vdW-DF2": "none", "r²SCAN+rVV10": "none", "optB88-vdW": "none", "RPBE": "none", "agreement": "No functional has one.", "rev-vdW-DF2, if every adsorbate crowds every other": "none", "rev-vdW-DF2, if a metal atom can join or leave the film with one halogen, as at a kink": "none"}}